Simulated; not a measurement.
{"formula": "RuSi4P4", "space_group": "P1", "property": "surface energy and band edges", "of": {"face": "(1 1 0)", "terminations": ["half a plane of P, with P at 0.95 Å and Si at 1.10 Å beneath it as cut", "half a plane of P, with P at 0.59 Å and Ru at 0.73 Å beneath it as cut"]}, "method": {"name": "r²SCAN on a slab", "program": "dft"}, "notes": ["The cut leaves half of one plane on each side, and a face that ends in a whole plane can have very different values.", "The cut breaks 9.4 Si–P (2.22 to 2.31 Å) and 4.0 Ru–P (2.41 to 2.46 Å) bonds per nm², for the two new faces together.", "The slab's two sides differ, so its energy and stress are their means, and any pair of numbers is in the order of the terminations.", "The slab is bare and stoichiometric. A learned potential (PET-OMat) chose its cut.", "The remaining notes are on the crystal's structure and ground state.", "The gap in r²SCAN is typically 20 to 30% too narrow, by our tests."], "caution": "Some of these results are doubtful; see the notes after them.", "values": {"mean_surface_energy_J_per_m2": null, "ionisation_energy_eV": null, "electron_affinity_eV": null}, "structure": {"cell": {"a": 4.952, "b": 5.652, "c": 6.181, "alpha": 85.5, "beta": 68.24, "gamma": 70.65}, "sites": [["Ru", "1a", 0, 0, 0], ["Si", "1a", 0.2375, 0.3455, 0.4333], ["Si", "1a", 0.3599, 0.5967, 0.8812], ["Si", "1a", 0.6713, 0.777, 0.2267], ["Si", "1a", 0.845, 0.974, 0.6902], ["P", "1a", 0.1609, 0.0181, 0.3199], ["P", "1a", 0.3425, 0.2297, 0.7592], ["P", "1a", 0.6209, 0.4132, 0.1237], ["P", "1a", 0.7677, 0.6447, 0.5643]], "relaxed_in": "r²SCAN", "starting_structure": "a calculated one from the Materials Project", "slab": {"atoms": 90, "thickness_A": 20.4, "surface_cell": {"a": 6.16, "b": 12.36, "gamma": 103.1}}}, "ground_state": {"method": "r²SCAN", "program": "dft", "energy_above_hull_meV_per_atom": 0, "magnetic_order": "none"}, "notes_on_the_results": {"notes": ["As cut, the slab has an electric field inside, from a polar cut or from charge that passes between its sides, and it wasn't relaxed. Another termination of this face needn't have one. Such a field tilts a slab's levels, and makes its energy depend on its thickness. So its figures are unreliable, and none is given as a value."], "on_the_method": {"known_error": "None applies, since it gives no value."}}, "run_times": {"this_property": ["The learned potential PET-OMat, first guess at the structure, which DFT may not use (9 atoms): 14 s on 4 vCPUs (AMD EPYC).", "The learned potential PET-OMat, screening and relaxations of candidate slabs, 6 runs (at most 128 atoms): from 60 s (1 face) to 5.1 min (16 faces) on 16 vCPUs (AMD EPYC), summing to 11 min.", "r²SCAN single point, 45 runs: from 7 s (18 atoms, 60 k-points) to 4.2 min (90 atoms, 50 k-points, cell with vacuum) on 16 vCPUs (AMD EPYC), summing to 61 min.", "r²SCAN single point, 10 runs: from 10 s (9 atoms, 108 k-points) to 19 s (18 atoms, 48 k-points) on 4 vCPUs (AMD EPYC), summing to 2.3 min.", "r²SCAN relaxation in a fixed cell, 9 runs (cell with vacuum): from 18 s (27 atoms, 9 k-points, 10 steps) to 3.2 min (90 atoms, 21 k-points, 9 steps) on 16 vCPUs (AMD EPYC), summing to 13 min.", "HSE06 single point with band energies (9 atoms, 75 k-points, bands at 9 k-points): 15 s on 16 vCPUs (AMD EPYC).", "r²SCAN single point with band energies, 2 runs (9 atoms, bands at 1 k-point): 7 s (60 k-points) and 8 s (75 k-points) on 4 vCPUs (AMD EPYC).", "r²SCAN single point with band energies (90 atoms, 50 k-points, bands at 22 k-points, cell with vacuum): 5.4 min on 16 vCPUs (AMD EPYC).", "HSE06 single point, 3 runs (cell with vacuum): from 9.2 min (27 atoms, 16 k-points) to 35 min (54 atoms, 8 k-points) on 16 vCPUs (AMD EPYC), summing to 70 min.", "Together these used 43 vCPU-hours.", "These runs were for 12 cuts of its faces together."]}}